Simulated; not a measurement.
{"formula": "Ca2Pt3GeSi4", "space_group": "P-4m2", "property": "orbital make-up of the electronic states", "method": {"name": "r²SCAN, with Löwdin's projections of the states", "program": "our DFT code", "known_error": "In our tests on 61 crystals, our DFT code and VASP agreed within 0.05 eV on a centre and 1 point on a share nine times in ten, but another choice of orbitals often changes a share by 10 to 60% of itself, and typically moves a centre by 0.1 eV, or by 0.3 for an early metal's d and 0.7 for a metal's p."}, "notes": ["Our DFT code projects the states on free atoms' orbitals, made orthogonal by Löwdin's method, and our own script averages over energy, so counts and shares are approximate.", "A shell's centre is the mean energy of the middle 80% of its filled states, over all its element's atoms, and its marks are the means around their 10% and 90% points. Its count includes its share of the bonds, so a formally empty shell has one too.", "Energies are from the Fermi level, and states are counted down to −12 eV, or −17 for Ge 4s, Ge 4p and Si 3p. A shell may have gaps between its marks, so its centre is a mean and needn't be a level. Weight in a distant band can pull a mark far out, and the centre too.", "Densities of states are of both spins, and are converged to about 5%, except beside narrow peaks and in dips. Those at the Fermi level are averaged over about 0.1 eV, so beside a steep edge they take in its tail.", "The rest of the states lies in shells that aren't named, such as most elements' outer s, or in no orbital, as between the atoms. Most metals' empty p shells aren't projected on, so their neighbours' counts and shares take in part of that weight.", "The empty d shell of Ca is projected on for the shares, and not for the counts.", "The d shell of Ca is wide enough to take in part of the neighbours' states, so its weight at the Fermi level can be too high.", "These states are calculated without spin–orbit coupling, which would split Pt 5d."], "structure": {"cell": {"a": 4.205, "c": 10.007}, "sites": [["Ca", "2g", 0, 0.5, 0.2539], ["Pt", "1a", 0, 0, 0], ["Pt", "2g", 0, 0.5, 0.6227], ["Ge", "1b", 0.5, 0.5, 0], ["Si", "1c", 0.5, 0.5, 0.5], ["Si", "1d", 0, 0, 0.5], ["Si", "2g", 0, 0.5, 0.8602]], "relaxed_in": "r²SCAN", "starting_structure": "a calculated one from the Alexandria database"}, "values": {"filled_shells": {"Pt 5d": {"electrons_per_atom": 9.0, "centre_eV": -4.39, "lower_mark_eV": -6.5, "upper_mark_eV": -2.1}, "Ge 4s": {"electrons_per_atom": 1.5, "centre_eV": -8.77, "lower_mark_eV": -12.1, "upper_mark_eV": -1.6}, "Ge 4p": {"electrons_per_atom": 2.9, "centre_eV": -4.68, "lower_mark_eV": -9.4, "upper_mark_eV": -1.2}, "Si 3p": {"electrons_per_atom": 3.0, "centre_eV": -4.05, "lower_mark_eV": -7.9, "upper_mark_eV": -0.7}}, "states_at_the_fermi_level_per_eV_per_atom": 0.38, "mean_states_per_eV_per_atom_in_ranges_from_the_fermi_level": {"−1.5 to 0 eV": 0.4, "−0.3 to 0 eV": 0.34, "0 to 0.3 eV": 0.36, "0 to 1.5 eV": 0.26}, "shares_at_the_fermi_level_percent": {"Si 3p": 39, "Ca 3d": 16, "Pt 5d": 16, "Ge 4p": 6, "Ge 4s": 4, "the rest": 20}, "states_at_the_fermi_level_per_eV_per_atom_of_its_element": {"Ca 3d": 0.3, "Pt 5d": 0.2, "Ge 4s": 0.15, "Ge 4p": 0.21, "Si 3p": 0.37}}, "ground_state": {"method": "r²SCAN", "program": "our DFT code", "energy_above_hull_meV_per_atom": 47, "magnetic_order": "none"}, "notes_on_the_results": {"notes": ["Within 1.5 eV of the Fermi level the density of states, per eV and atom and averaged over about 0.1 eV, is highest (0.46) at −1.05 eV. Within 1.5 eV of the Fermi level it is lowest (0.19) at +1.35 eV."]}, "run_times": {"this_property": ["Our DFT code, r²SCAN single point with density of states, 2 runs (10 atoms, 324 k-points, 1,792-point k-mesh for the density of states): 18 to 31 s each on 16 vCPUs (AMD EPYC).", "Of these, the runs added for the analysis of the shells (methods run: r²SCAN) used 8.3 vCPU-minutes.", "Of these, the runs added for the analysis of the Fermi level (methods run: r²SCAN) used 4.8 vCPU-minutes.", "A calculation may also rest on runs that weren't added for it."]}}